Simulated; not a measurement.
{"title": "HF turning OH into H₂O, on amorphous InGaZnO₄ with 6.9 OH per nm², with its F going to In", "sort": "an anion's removal by an acid", "process": "chemical etching, by neutral molecules or atoms in a vacuum, with no ions, light or solvent", "equation": "*In + *OH + HF(g) → *In–F + H₂O(g)", "notation": "A star marks an atom that is bound to the rest of the solid, a dot a dangling bond, and (g) one molecule or atom in the gas.", "surface": "amorphous InGaZnO₄ with 6.9 OH per nm².", "molecules": ["HF, hydrogen fluoride"], "series": [{"series": "A molecule parts over two of the surface's atoms (the proton's relay: none; the surface: amorphous InGaZnO₄ with 6.9 OH per nm²; the atoms to which its halves are drawn: In and OH)", "what_changes": "the etchant", "here": "HF"}, {"series": "A molecule parts over two of the surface's atoms (the etchant: HF; the surface: amorphous InGaZnO₄ with 6.9 OH per nm²; the atoms to which its halves are drawn: In and OH)", "what_changes": "the proton's relay", "here": "none"}, {"series": "A molecule parts over two of the surface's atoms (the etchant: HF; the proton's relay: none; the atoms to which its halves are drawn: a cation and OH)", "what_changes": "the surface and its site", "here": "amorphous InGaZnO₄ with 6.9 OH per nm²; In and OH"}], "method": {"slab": "The slab was cut from a glass that the learned potential PET-MAD-S 1.6 quenched from the melt, and that r²SCAN+rVV10 relaxed to zero stress. Its lower part is held, and carries three split water molecules. That potential placed the water, and annealed the slab, and r²SCAN+rVV10 then chose among several forms. For this record DFT relaxed all but the 49 held atoms of the slab's 105 (Ga₁₂In₁₂Zn₁₂H₁₄O₅₅), in a periodic cell of 10.83 by 10.76 Å at 88° (1.16 nm²) that is 27.5 Å high.", "dft": "Plane-wave PAW DFT, with a cutoff of 570 eV (around which the plane waves fade out), the Γ point alone, Gaussian smearing of 0.01 eV and a dipole correction. Each gas is one molecule in a box, at the same cutoff. Structures were converged on r²SCAN+rVV10's own forces, to 0.03 eV/Å unless a doubt says otherwise, by our optimiser, in which a learned potential only chooses the next point. Each energy is then a single point with a search for lower electronic states, magnetic ones included. The values in HSE06-D3(BJ), rev-vdW-DF2, RPBE and ωB97M-V are such single points on r²SCAN+rVV10's structures, and not those methods' own minima or saddles. RPBE has no dispersion term, so can put a state that dispersion binds, as it does a large adsorbed molecule, far too high.", "search": "Paths were searched with the potential PET-MAD (PET-MAD-S 1.6, learned from r²SCAN without spin), with D3(BJ) added. From 3 choices of reacting atoms it relaxed 162 poses with the bonds half made, tried to climb from 26 of them to saddles, and drove the bonds from 16 other starts, and found 35 paths, repeats included. 7 of the lowest paths were then tried in DFT. The record gives one that runs downhill from the gas if there is one, and otherwise the lowest, preferring those without side reactions. Each saddle has a negative curvature in DFT, and was followed down on both sides. A lower path, or another reaction altogether, may exist. Any barrier between the gas and the path's start wasn't searched for in DFT. Beside those counts, a second search from 38 new starts, with another learned potential, offered DFT two further paths. The path that is given came from it. The lowest product was also sought by a second search, from new starts.", "zero_point_terms": "They are harmonic, from the vibrations of 16 atoms at and around the reacting bonds, with all the others held.", "warnings": "The optimiser's points go through the program's interface for dynamics, which can warn of a trajectory's energy whenever the search jumps to an unrelated structure. A real change of electronic state at a given structure shows against its single point, and is then listed as a doubt."}, "known_errors": ["This sort of step hasn't been checked against measurements. Where 17 saddles from the same search were set against experiments, mostly for small molecules on silicon and metals, r²SCAN+rVV10's energy from the gas was off by 0.38 eV on average (70% of their mean size), and too low in 16.", "In a random 44 steps with a whole barrier, a harder search from another seed moved that by a mean 0.04 eV (3%), and lowered no highest saddle by over 0.05 eV, but in two it found only a barrier 0.3 or 0.5 eV (5 or 48%) higher. Of eight with a partial or stray path, it lowered one by 1.05 eV (75% of those barriers' mean). Of 11 with no barrier, it gave a saddle in one. ", "Energies are electronic ones, extrapolated to no smearing, with no zero-point, thermal or entropy terms and no spin–orbit coupling. They hold for this slab and coverage, and the slab's size wasn't varied for this case."], "doubts": ["This is one patch of 1.2 nm² of one glass, whose sites differ from each other and from other patches'.", "Some of these results are doubtful; see the notes after them."], "reacting_bonds": {"mechanism_searched": "The molecule's F goes to In. Its H goes to OH, which leaves as H₂O.", "site_and_mechanism": "over two bonded atoms", "bonds_to_form": ["In63–F106", "O100–H107"], "bonds_to_break": ["F106–H107"], "bonds_free_to_break_or_stay": ["O100–In63", "O100–Zn75"]}, "outcome": "One saddle was found on the path. The step's largest rise is from the path's end to the products apart.", "values": [{"quantity": "barrier, for a later part of the step", "definition": "The energy of the saddle less that of the path's start.", "eV": {"r²SCAN+rVV10": 0.02, "HSE06-D3(BJ)": 0.05, "rev-vdW-DF2": 0.05, "RPBE": 0.02, "ωB97M-V": 0.0}, "agreement": "The slab's 4 methods with dispersion span 0.05 eV.", "zero_point_term_to_add_eV": {"r²SCAN+rVV10": 0.01}}, {"quantity": "saddle's energy from the gas, for a later part of the step", "definition": "The energy of the saddle less that of the reactants apart. It's negative where the saddle lies below the gas's level.", "eV": {"r²SCAN+rVV10": -1.02, "HSE06-D3(BJ)": -0.95, "rev-vdW-DF2": -1.01, "RPBE": -0.79, "ωB97M-V": -0.9}, "agreement": "The slab's 4 methods with dispersion agree on the sign, and span 0.12 eV, or 12% of r²SCAN+rVV10's value. RPBE, without dispersion, has the same sign as r²SCAN+rVV10.", "zero_point_term_to_add_eV": {"r²SCAN+rVV10": 0.12}}, {"quantity": "reverse barrier, for a part of the step", "definition": "The energy of the saddle less that of the path's end.", "eV": {"r²SCAN+rVV10": 0.11, "HSE06-D3(BJ)": 0.1, "rev-vdW-DF2": 0.06, "RPBE": 0.18, "ωB97M-V": 0.13}, "agreement": "The slab's 4 methods with dispersion span 0.07 eV, or 64% of r²SCAN+rVV10's value.", "zero_point_term_to_add_eV": {"r²SCAN+rVV10": -0.02}}, {"quantity": "largest rise", "definition": "Each method's own largest rise from one state to a later one, between the reactants and the products, among the states that it calculated. In r²SCAN+rVV10 it's from the path's end to the products apart.", "eV": {"r²SCAN+rVV10": 0.68, "HSE06-D3(BJ)": 0.61, "rev-vdW-DF2": 0.61, "RPBE": 0.34, "ωB97M-V": 0.59}, "agreement": "The slab's 4 methods with dispersion span 0.09 eV, or 13% of r²SCAN+rVV10's value.", "zero_point_term_to_add_eV": {"r²SCAN+rVV10": -0.14}}, {"quantity": "adsorption energy", "definition": "The energy of the adsorbed complex less that of the reactants apart. It's negative where the gas binds, before it reacts. Only places near the reacting sites were searched.", "eV": {"r²SCAN+rVV10": -0.97, "HSE06-D3(BJ)": -0.94, "rev-vdW-DF2": -0.93, "RPBE": -0.67, "ωB97M-V": -0.83}, "agreement": "The slab's 4 methods with dispersion agree on the sign, and span 0.14 eV, or 14% of r²SCAN+rVV10's value. RPBE, without dispersion, has the same sign as r²SCAN+rVV10.", "zero_point_term_to_add_eV": {"r²SCAN+rVV10": 0.05}}, {"quantity": "reaction energy", "definition": "The energy of the products apart less that of the reactants apart. It's negative where the step releases energy. The surface after was relaxed from this path's end, and may not be in its lowest form.", "eV": {"r²SCAN+rVV10": -0.44, "HSE06-D3(BJ)": -0.45, "rev-vdW-DF2": -0.46, "RPBE": -0.63, "ωB97M-V": -0.44}, "agreement": "The slab's 4 methods with dispersion agree on the sign, and span 0.02 eV, or 5% of r²SCAN+rVV10's value. RPBE, without dispersion, has the same sign as r²SCAN+rVV10.", "zero_point_term_to_add_eV": {"r²SCAN+rVV10": 0.0}}, {"quantity": "reaction energy before anything leaves", "definition": "The energy of the path's end less that of the reactants apart.", "eV": {"r²SCAN+rVV10": -1.13, "HSE06-D3(BJ)": -1.06, "rev-vdW-DF2": -1.07, "RPBE": -0.98, "ωB97M-V": -1.03}, "agreement": "The slab's 4 methods with dispersion agree on the sign, and span 0.10 eV, or 9% of r²SCAN+rVV10's value. RPBE, without dispersion, has the same sign as r²SCAN+rVV10.", "zero_point_term_to_add_eV": {"r²SCAN+rVV10": 0.14}}, {"quantity": "desorption energy of what leaves", "definition": "The energy of the products apart less that of the path's end. It includes the surface's relaxation afterwards, and no barrier to it was searched for.", "eV": {"r²SCAN+rVV10": 0.68, "HSE06-D3(BJ)": 0.61, "rev-vdW-DF2": 0.61, "RPBE": 0.34, "ωB97M-V": 0.59}, "agreement": "The slab's 4 methods with dispersion agree on the sign, and span 0.09 eV, or 13% of r²SCAN+rVV10's value. RPBE, without dispersion, has the same sign as r²SCAN+rVV10.", "zero_point_term_to_add_eV": {"r²SCAN+rVV10": -0.14}}], "notes": ["A separate search over sites and conformers found no product of this equation alone that lies more than 0.05 eV below this path's.", "In the potential, 4 of the 35 paths that were found reached the product with no saddle.", "No rate is given, since the barrier or the vibrations that were calculated don't support one."], "states": {"about": "All of these are r²SCAN+rVV10's, unless a key names another method. An atom's number is its place in the cell, and a bonded neighbour is any atom within about 1.3 times the sum of the covalent radii, which at a saddle can be a mere contact. Energies count from the surface before the step, with any arriving gas far away. An imaginary wavenumber is from DFT's curvature along a direction that the optimiser's model gave, so its size is a lower limit. Stiff vibrations are the harmonic ones above 1300 cm⁻¹, of the atoms around the reacting bonds alone. A slab's gap and edges are those of the whole thin slab at its k-points, surface states and underside included, so they aren't the material's own. Where a molecule has no bound empty level, its LUMO is a state of its box. The dipole is the whole cell's, and is positive where its positive end is on top.", "in_order": [{"state": "the surface before the step", "is": "a minimum", "lengths_Å": {"O100–In63": 2.1, "O100–Zn75": 2.16}, "stiff_vibrations_per_cm": [3727, 3794, 3803, 3837], "bonded_neighbours_Å": {"In63": "O68 2.05, O100 2.10, O82 2.11, O76 2.21, O72 2.23", "Zn75": "O68 1.94, O61 1.98, O80 2.06, O100 2.16, O49 2.19", "O100": "H101 0.97, In63 2.10, Zn75 2.16"}, "bader_charges_e": {"In63": 1.98, "Zn75": 1.35, "O100": -1.25}, "gap_eV": {"r²SCAN+rVV10": 1.91, "HSE06-D3(BJ)": 3.06}, "band_edges_from_the_vacuum_eV": {"r²SCAN+rVV10": {"highest_filled": -5.87, "lowest_empty": -3.96}, "HSE06-D3(BJ)": {"highest_filled": -6.7, "lowest_empty": -3.64}}, "dipole_e_Å": -0.32}, {"state": "the arriving gas", "is": "a molecule of HF", "lengths_Å": {"F106–H107": 0.92}, "stiff_vibrations_per_cm": [4095], "bonded_neighbours_Å": {"F106": "H107 0.92", "H107": "F106 0.92"}, "bader_charges_e": {"F106": -0.72, "H107": 0.72}, "homo_lumo_gap_eV": {"r²SCAN+rVV10": 9.73, "HSE06-D3(BJ)": 10.74}}, {"state": "the adsorbed complex", "is": "a minimum off the path, the lowest that was found with the gas whole, which may lie at another site", "energy_eV": -0.97, "lengths_Å": {"F106–H107": 1.07, "H107–O100": 1.29, "F106–H99": 1.78}, "stiff_vibrations_per_cm": [1415, 1584, 3547, 3715, 3808, 3840], "bonded_neighbours_Å": {"H99": "O61 0.98", "O100": "H101 0.97, In63 2.10", "F106": "H107 1.07", "H107": "F106 1.07"}, "bader_charges_e": {"H99": 0.64, "O100": -1.24, "F106": -0.8, "H107": 0.7, "sum over the atoms from the gas": -0.1}, "gap_eV": {"r²SCAN+rVV10": 2.21, "HSE06-D3(BJ)": 3.34}, "dipole_e_Å": -0.71}, {"state": "the path's start", "is": "a minimum", "energy_eV": -1.04, "lengths_Å": {"In63–F106": 3.01, "O100–H107": 1.04, "F106–H107": 1.43, "O100–In63": 2.18, "O100–Zn75": 3.42}, "stiff_vibrations_per_cm": [1608, 2502, 2942, 3443, 3642, 3856], "bonded_neighbours_Å": {"In63": "O68 2.04, O82 2.08, O76 2.14, O100 2.18, O72 2.20", "Zn75": "O68 1.88, O61 1.94, O80 2.03, O49 2.03", "O100": "H101 0.98, H107 1.04, In63 2.18", "F106": "none", "H107": "O100 1.04"}, "bader_charges_e": {"In63": 1.99, "Zn75": 1.32, "O100": -1.26, "F106": -0.81, "H107": 0.67, "sum over the atoms from the gas": -0.14}, "gap_eV": {"r²SCAN+rVV10": 2.2, "HSE06-D3(BJ)": 3.33}, "dipole_e_Å": -0.73}, {"state": "the saddle", "is": "a saddle", "energy_eV": -1.02, "lengths_Å": {"In63–F106": 2.61, "O100–H107": 1.0, "F106–H107": 1.56, "O100–In63": 2.22, "O100–Zn75": 3.53}, "angles_deg": {"H107–F106–In63": 66, "O100–In63–F106": 60, "F106–H107–O100": 145, "In63–O100–H107": 89, "Zn75–O100–H107": 65}, "imaginary_wavenumber_per_cm": 65, "stiff_vibrations_per_cm": [1627, 3024, 3199, 3351, 3619, 3855], "bonded_neighbours_Å": {"In63": "O68 2.03, O82 2.09, O76 2.15, O100 2.22, O72 2.25", "Zn75": "O68 1.88, O61 1.94, O49 2.03, O80 2.04", "O100": "H101 0.99, H107 1.00, In63 2.22", "F106": "none", "H107": "O100 1.00"}, "bader_charges_e": {"In63": 2.0, "Zn75": 1.33, "O100": -1.26, "F106": -0.82, "H107": 0.66}, "gap_eV": {"r²SCAN+rVV10": 2.2, "HSE06-D3(BJ)": 3.33}, "dipole_e_Å": -0.68}, {"state": "the path's end", "is": "a minimum", "energy_eV": -1.13, "lengths_Å": {"In63–F106": 2.12, "O100–H107": 0.97, "F106–H107": 1.85, "O100–In63": 2.32, "O100–Zn75": 3.73}, "stiff_vibrations_per_cm": [1640, 3322, 3596, 3621, 3675, 3843], "bonded_neighbours_Å": {"In63": "O68 2.04, O82 2.10, O76 2.21, O100 2.32, O72 2.36, F106 2.12", "Zn75": "O68 1.88, O61 1.94, O80 2.03, O49 2.03", "O100": "H107 0.97, H101 0.99, In63 2.32", "F106": "In63 2.12", "H107": "O100 0.97"}, "bader_charges_e": {"In63": 2.02, "Zn75": 1.32, "O100": -1.24, "F106": -0.8, "H107": 0.62}, "gap_eV": {"r²SCAN+rVV10": 2.19, "HSE06-D3(BJ)": 3.32}, "dipole_e_Å": -0.63}, {"state": "the surface after the step", "is": "a minimum", "lengths_Å": {"In63–F106": 2.02}, "stiff_vibrations_per_cm": [3754, 3808, 3835], "bonded_neighbours_Å": {"In63": "F106 2.02, O68 2.04, O82 2.10, O76 2.20, O72 2.22", "Zn75": "O68 1.90, O61 1.96, O80 1.98, O49 2.05", "F106": "In63 2.02"}, "bader_charges_e": {"In63": 2.02, "Zn75": 1.33, "F106": -0.78}, "gap_eV": {"r²SCAN+rVV10": 2.2, "HSE06-D3(BJ)": 3.33}, "band_edges_from_the_vacuum_eV": {"r²SCAN+rVV10": {"highest_filled": -6.61, "lowest_empty": -4.41}, "HSE06-D3(BJ)": {"highest_filled": -7.43, "lowest_empty": -4.11}}, "dipole_e_Å": -0.63}, {"state": "the leaving gas", "is": "a molecule of H₂O", "lengths_Å": {"O100–H107": 0.96}, "stiff_vibrations_per_cm": [1641, 3811, 3912], "bonded_neighbours_Å": {"O100": "H107 0.96, H101 0.96", "H107": "O100 0.96"}, "bader_charges_e": {"O100": -1.14, "H107": 0.57}, "homo_lumo_gap_eV": {"r²SCAN+rVV10": 7.22, "HSE06-D3(BJ)": 7.97}}]}, "structures": {"about": "Positions in Å of the reacting groups and the atoms that hold them, with the vacuum along +z. The minima and saddles are r²SCAN+rVV10's. The slab is periodic in its plane, so two bonded atoms may be printed a cell apart.", "the path's start": "O49 2.70 -0.60 13.31; O61 2.54 -2.05 15.72; In63 1.61 2.75 16.13; O68 1.48 1.29 14.71; O72 0.98 4.11 14.52; Zn75 1.53 -0.58 14.96; O76 3.72 3.07 16.34; O80 -0.41 -1.15 14.82; O82 0.94 4.43 17.14; O100 1.30 1.35 17.78; H101 0.59 0.69 17.65; F106 3.56 0.71 17.19; H107 2.23 0.90 17.69", "the saddle": "O49 2.70 -0.60 13.31; O61 2.52 -2.07 15.72; In63 1.69 2.69 16.17; O68 1.45 1.27 14.74; O72 1.01 4.07 14.54; Zn75 1.52 -0.59 14.97; O76 3.77 3.22 16.34; O80 -0.43 -1.17 14.83; O82 0.95 4.38 17.14; O100 1.06 1.39 17.86; H101 0.35 0.73 17.68; F106 3.33 0.87 17.08; H107 1.95 0.92 17.81", "the path's end": "O49 2.69 -0.59 13.31; O61 2.54 -2.05 15.73; In63 1.80 2.63 16.28; O68 1.47 1.27 14.80; O72 1.04 4.05 14.56; Zn75 1.50 -0.60 14.97; O76 3.79 3.59 16.27; O80 -0.44 -1.19 14.84; O82 0.97 4.33 17.19; O100 0.65 1.48 17.94; H101 0.01 0.76 17.73; F106 3.11 1.35 17.36; H107 1.48 1.04 18.19"}, "notes_on_the_results": {"doubts": ["At the path's start F106–H107 parted already. No saddle was located for that, and one may lie higher.", "By the path's start O100 has already moved by over 1 Å, with Zn75–O100 parted. No saddle was located for that, and one may lie higher."]}, "run_times": ["search for the step's paths with the learned potential PET-MAD and D3(BJ) (107 atoms): 4,385 s on 16 vCPUs (AMD EPYC).", "starts for a second search with the learned potential PET-MAD and D3(BJ) (107 atoms): 213 s on 8 vCPUs (Intel Xeon).", "searches for saddles and their ends with a learned potential, and not DFT (107 atoms): 147 s on one shared H100.", "single points on a second search's paths with the learned potential PET-MAD and D3(BJ) (107 atoms): 219 s on 4 vCPUs (Intel Xeon).", "r²SCAN+rVV10 relaxation, with the learned potential PET-MAD choosing the steps, 10 runs (104 to 107 atoms): 45 to 254 s each on 16 vCPUs (AMD EPYC, Intel Xeon).", "r²SCAN+rVV10 single point, with a search for lower electronic states, 13 runs (104 to 107 atoms): 50 to 110 s each on 16 vCPUs (AMD EPYC, Intel Xeon).", "r²SCAN+rVV10 relaxation of a molecule in the DFT code, with the learned potential PET-MAD choosing the steps, 2 runs (2 to 3 atoms): 11 to 35 s each on 8 vCPUs (AMD EPYC, Intel Xeon).", "r²SCAN+rVV10 single point of a molecule in the DFT code, with a search for lower electronic states, 2 runs (2 to 3 atoms): 17 to 28 s each on 8 vCPUs (AMD EPYC, Intel Xeon).", "r²SCAN+rVV10 search for saddles and their ends in the DFT code, with the learned potential PET-MAD choosing the steps (107 atoms): 1,917 s on 16 vCPUs (AMD EPYC).", "search for the lowest product with the learned potential PET-MAD and D3(BJ) (107 atoms): 454 s on 16 vCPUs (AMD EPYC).", "first guesses at the step's saddles with the learned potential PET-MAD and D3(BJ) (107 atoms): 446 s on 16 vCPUs (AMD EPYC).", "relaxations with a learned potential, and not DFT (104 atoms): 47 s on one shared H100.", "checks of the proposed structures with the learned potential PET-MAD and D3(BJ) (107 atoms): 36 s on 8 vCPUs (AMD EPYC).", "relaxations with the learned potential PET-MAD and D3(BJ) (104 atoms): 180 s on 8 vCPUs (AMD EPYC).", "rev-vdW-DF2 single point of a molecule in the DFT code, with a search for lower electronic states, 2 runs (2 to 3 atoms): 9 to 22 s each on 8 vCPUs (AMD EPYC, Intel Xeon).", "RPBE single point of a molecule in the DFT code, with a search for lower electronic states, 2 runs (2 to 3 atoms): 6 to 16 s each on 8 vCPUs (AMD EPYC, Intel Xeon).", "HSE06-D3(BJ) single point of a molecule in the DFT code, with a search for lower electronic states, 2 runs (2 to 3 atoms): 12 to 23 s each on 8 vCPUs (AMD EPYC, Intel Xeon).", "ωB97M-V single point of a molecule in the DFT code, with a search for lower electronic states, 2 runs (2 to 3 atoms): 30 to 79 s each on 8 vCPUs (AMD EPYC, Intel Xeon).", "rev-vdW-DF2 single point, with a search for lower electronic states, 2 runs (105 to 107 atoms): 33 to 76 s each on 16 vCPUs (AMD EPYC).", "RPBE single point, with a search for lower electronic states, 2 runs (105 to 107 atoms): 26 to 37 s each on 16 vCPUs (AMD EPYC, Intel Xeon).", "HSE06-D3(BJ) single point, with a search for lower electronic states, 2 runs (105 to 107 atoms): 13 s each on one H200.", "ωB97M-V single point, with a search for lower electronic states, 2 runs (105 to 107 atoms): 23 to 30 s each on one H200.", "rev-vdW-DF2 single points on 4 structures in the DFT code, with a search for lower electronic states (107 atoms): 278 s on 16 vCPUs (Intel Xeon).", "RPBE single points on 4 structures in the DFT code, with a search for lower electronic states (107 atoms): 217 s on 16 vCPUs (AMD EPYC).", "HSE06-D3(BJ) single points on 4 structures in the DFT code, with a search for lower electronic states (107 atoms): 61 s on one H200.", "ωB97M-V single points on 4 structures in the DFT code, with a search for lower electronic states (107 atoms): 101 s on one H200.", "r²SCAN+rVV10 force constants by finite differences in the DFT code, 6 runs (104 to 107 atoms): 744 to 1,806 s each on 16 vCPUs (AMD EPYC, Intel Xeon).", "r²SCAN+rVV10 force constants by finite differences in the DFT code, 2 runs (2 to 3 atoms): 25 to 78 s each on 8 vCPUs (AMD EPYC, Intel Xeon)."]}